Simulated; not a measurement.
{"formula": "HfZr3N4", "space_group": "R-3m", "property": "plasma frequency and Fermi velocity", "method": {"name": "r²SCAN", "program": "The DFT code and BoltzTraP2 26.3.1", "known_error": "In our tests on 28 metals, its plasma frequencies missed the measured ones by 13% in the median and were mostly too high, most of all in the magnets Fe and FeSn, at 1.7 and 2.6 times the measured."}, "notes": ["BoltzTraP2 interpolated the bands from 14730 irreducible k-points. The sums over the Fermi surface are at 300 K, without spin–orbit coupling. The plasma frequency is Drude's, unscreened. All electrons are taken to have one mean free path λ, which isn't calculated. Correlations that make electrons heavier are left out."], "values": {"plasma_frequency_eV": 7.91, "rms_fermi_velocity_1e5_m_per_s": 9.56, "resistivity_times_mean_free_path_1e-16_ohm_m2": 7.83, "lowest_plasma_frequency_eV": 7.53, "highest_plasma_frequency_eV": 8.09, "resistivity_times_mean_free_path_along_best_axis_1e-16_ohm_m2": 7.52, "resistivity_times_mean_free_path_along_worst_axis_1e-16_ohm_m2": 8.54}, "structure": {"cell": {"a": 3.231, "c": 31.705}, "sites": [["Hf", "3a", 0, 0, 0], ["Zr", "3b", 0, 0, 0.5], ["Zr", "6c", 0, 0, 0.2501], ["N", "6c", 0, 0, 0.1249], ["N", "6c", 0, 0, 0.3733]], "relaxed_in": "r²SCAN", "starting_structure": "a calculated one from the Alexandria database"}, "ground_state": {"method": "r²SCAN", "program": "dft", "energy_above_hull_meV_per_atom": 33, "magnetic_order": "none"}, "notes_on_the_results": {"notes": ["The plasma frequency is 8.09 eV in the ab plane and 7.53 along c, with a root mean square of 7.91.", "The resistivity times λ is 7.52 × 10⁻¹⁶ Ω m² in the ab plane and 8.54 along c, with a harmonic mean of 7.83."]}, "run_times": {"this_property": ["r²SCAN single point with band energies, 2 runs (8 atoms, 432 k-points): 7 s (bands at 88 k-points) and 10 s (bands at 198 k-points) on 4 vCPUs (AMD EPYC).", "r²SCAN single point with band energies, 18 runs (8 atoms, 432 k-points): from 7 s (bands at 320 k-points) to 18 s (bands at 1,841 k-points) on 16 vCPUs (AMD EPYC), summing to 4.0 min.", "BoltzTraP2, band interpolation and Boltzmann transport, 4 runs (8 atoms, 6 bands): from 14 s (88 irreducible k-points) to 19 s (1,456 irreducible k-points) on 4 vCPUs (Intel Xeon), summing to 62 s.", "BoltzTraP2, band interpolation and Boltzmann transport, 2 runs (8 atoms, 6 bands): 1.9 min (4,743 irreducible k-points) and 20 min (14,730 irreducible k-points) on 32 vCPUs (AMD EPYC).", "Together these used 13 vCPU-hours."]}}